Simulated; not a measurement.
{"formula": "SnICl", "space_group": "Pnma", "property": "refractive index and optical absorption", "method": {"name": "r²SCAN+rVV10 by independent particles, moved to HSE06's gap, without excitons, local fields, phonons or spin–orbit coupling", "program": "dft", "known_error": "In our tests on 54 crystals with direct gaps over 1.2 eV, it missed the refractive index measured below the gap by 3% on average, while Abbe numbers were about a quarter too high, and absorption near the edge was often only half the measured."}, "notes": ["Local fields would lower the index and the absorption most for light polarised perpendicular to its chains. If p, d or f levels of I form a band edge, spin–orbit coupling mixes them, which can brighten a weak or forbidden transition, though not one that parity forbids, and can shrink the spread between polarisations.", "The onsets share the error of HSE06's gap. In our tests on 31 oxides and halides of Zn, Cd, Ga, In, Ge, Sn or Sb, HSE06's gap was nearly always narrower than the measured one, by 0.55 eV on average.", "Coordinates of k are in the reciprocal axes of the conventional cell.", "The remaining notes are on the crystal's structure and ground state.", "The gap of a halide in r²SCAN+rVV10 is typically 25 to 35% too narrow, by our tests.", "With spin–orbit coupling a gap in r²SCAN+rVV10 is usually too narrow, so it needn't be nearer the real one than the gap without."], "caution": "Some of these results are doubtful; see the notes after them.", "structure": {"cell": {"a": 8.525, "b": 4.384, "c": 10.139}, "sites": [["Sn", "4c", 0.1422, 0.25, 0.1489], ["I", "4c", 0.4901, 0.25, 0.83], ["Cl", "4c", 0.357, 0.25, 0.4466]], "relaxed_in": "r²SCAN+rVV10", "starting_structure": "a calculated one from the Materials Project"}, "values": {"refractive_index_at_long_wavelengths": 2.49, "electronic_permittivity": 6.2, "refractive_index_at_589_nm": 2.69, "refractive_index_at_589_nm_by_polarisation": {"along a": 2.56, "along b": 2.88, "along c": 2.62}, "birefringence_at_long_wavelengths": 0.251, "birefringence_at_589_nm": 0.324, "abbe_number": 9.4, "onset_of_direct_absorption_at_1_per_μm_eV": 3.18, "onset_above_band_gap_eV": 0.03, "onset_of_direct_absorption_at_10_per_μm_eV": 3.45, "direct_absorption_at_589_nm_per_μm": 0, "efficiency_of_an_ideal_solar_cell_0.5_μm_thick_by_direct_absorption_percent": 2.9}, "ground_state": {"method": "r²SCAN+rVV10", "program": "dft", "energy_above_hull_meV_per_atom": 0, "magnetic_order": "none"}, "notes_on_the_results": {"notes": ["Every transition is moved up by 0.41 eV, which makes the least direct gap 3.15 eV, as in HSE06. That is also its band gap, to within 0.02 eV.", "The transition across r²SCAN+rVV10's least direct gap, at a point near k = (0.16, 0, 0.42), is weak: its Kane energy 2|p|²/m is 0.43 eV, as a mean over polarisations (0.67 along a, 0.00 along b and 0.63 along c). The first transition at that point whose mean Kane energy is 1 eV or more lies 0.05 eV higher.", "Some polarisation reaches 1 per μm at 3.16 eV, and at 3.34 eV all of them do, a spread of 0.18 eV. By axis, it is first reached at 3.16 eV along a, 3.34 eV along b and 3.17 eV along c.", "Up to 10 eV, the mean ε₂, smoothed, has peaks of 12 at 4.7 eV and 3.8 at 9.1 eV.", "Sunlight (AM1.5G) offers 1.2 mA/cm² above the band gap of 3.15 eV, of which a film 500 nm thick on a mirror, with no reflection at its front, absorbs 1.1. With only the radiative loss of a perfect absorber with that gap, a film's efficiency would be 2.9%.", "Spin–orbit coupling, which is left out, narrows the least direct gap by 0.17 eV, and may move the onsets by as much."]}, "run_times": {"this_property": ["HSE06 single point with band energies (12 atoms, 32 k-points, bands at 6 k-points): 30 s on 16 vCPUs (AMD EPYC).", "r²SCAN+rVV10 single point with independent-particle optics, 2 runs (12 atoms, 60 k-points): 33 s (1 k-point for the optics, 28 empty bands) and 8.4 min (66 empty bands) on 4 vCPUs (AMD EPYC).", "Together these used 44 vCPU-minutes."]}}